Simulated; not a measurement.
{"formula": "Cu7ZnSi2", "space_group": "I4/mmm", "property": "optical response and colour of a metal", "method": {"name": "r²SCAN", "program": "dft", "known_error": "In our tests on 21 metals, its reflectance near 633 nm missed the measured one by 4 percentage points in the median, but by 19 to 28 in copper, TiN and AuAl₂, and in an earlier test by 38 in VN."}, "notes": ["The spectrum is that of independent particles, without local fields or spin–orbit coupling. The free electrons' damping isn't calculated, but taken as 0.1 eV. The transitions between bands are smeared by 0.1 eV, and their lifetimes, which would smooth peaks and dips, are left out.", "A reflectance is a flat surface's at normal incidence, and the colour is that of its mirror reflection in daylight. They and ε are means over polarisations. The film is free-standing and has that mean ε, and the sunlight is AM1.5G. The sphere is far smaller than the wavelength, and a value for a range is a mean over photon energy.", "r²SCAN puts the filled d bands of Cu too high, so any transitions from them begin too low, in a true metal by some tenths of an eV.", "The lowest plasmon is taken as the first energy at which ε₁ rises through zero with an ε₂ under 2, or under 5 if that zero is sharp. The strongest peak of energy loss can lie far higher. Over 8 eV ε₁ often grazes zero, so the plasmon can be many eV wide, and another zero could have counted. Its energy hasn't been tested against measurement."], "values": {"unscreened_plasma_energy_of_free_electrons_eV": 7.02, "least_unscreened_plasma_energy_over_polarisations_eV": 4.94, "polarisation_of_plasmon_and_onset": "across c", "lowest_plasmon_eV": 15.42, "interband_onset_eV": null, "reflectance_percent": {"450 nm": 52, "550 nm": 81, "633 nm": 85, "650 nm": 85}, "permittivity_at_633_nm": {"ε1": -19, "ε2": 8.0}, "interband_ε2": {"0.5 eV": 36, "0.75 eV": 35, "1 eV": 57, "1.25 eV": 41, "1.5 eV": 19, "2 eV": 6.9, "3 eV": 5.2, "5 eV": 6.7}, "plasmonic_quality_−ε1/ε2_at_633_nm": 2.4, "colour_CIELAB": {"L*": 91, "a*": -5, "b*": 22, "C*": 23}, "sunlight_absorbed_by_an_opaque_piece_percent": 22, "daylight_through_a_10_nm_film_percent": 42, "width_of_hyperbolic_range_eV": 0.0, "absorption_of_a_small_sphere_in_water_um2_per_um3": {"400 to 700 nm": 31, "700 to 1350 nm": 1.8}, "mean_interband_ε2_from_800_to_2500_nm": 39}, "structure": {"cell": {"a": 3.966, "c": 16.565}, "sites": [["Cu", "2a", 0, 0, 0], ["Cu", "4d", 0, 0.5, 0.25], ["Cu", "8g", 0, 0.5, 0.0936], ["Zn", "2b", 0, 0, 0.5], ["Si", "4e", 0, 0, 0.1684]], "relaxed_in": "r²SCAN", "starting_structure": "a calculated one from the Alexandria database"}, "ground_state": {"method": "r²SCAN", "program": "dft", "energy_above_hull_meV_per_atom": 87, "magnetic_order": "none"}, "notes_on_the_results": {"notes": ["The free electrons' plasma energy is 7.02 eV (7.9 across c and 4.9 along c). The plasmon is given for light polarised across c, where the crystal conducts best. That polarisation's ε₁ first rises through zero at 2.96 eV, but with an ε₂ of 5.6 that is too damped to count as a plasmon. The lowest zero that is sharp, or has little loss, is the plasmon at 15.42 eV.", "Up to 8 eV, the mean ε₂ of the transitions between bands has local peaks of 59 at 1.0 eV and 9.1 at 4.2 eV. For light polarised across c, the ε₂ of the transitions between bands is already over 1 at 0.3 eV, the lowest energy that is looked at, so no onset is given. A clear window, in which it stays under 1 just above the plasmon, is looked for only where the plasmon lies under 5 eV.", "Between 0.5 and 5 eV, a small sphere of it in water absorbs with its most prominent peak at 2.72 eV, where its cross-section for each volume is 56 μm² per μm³ and ε is −2.7 + 4.5i for the polarisation that absorbs most. By 5 eV that cross-section has risen further, to 79. The sphere's plasmon needs ε₁ near −3.5 and a small ε₂.", "From 2.97 eV to 3.52 eV, ε₁ is negative for one polarisation and positive for another, and that is the widest of several such stretches. But to count as hyperbolic it has to be larger in size than ε₂ in both, and no such range is 0.05 eV wide. Within that stretch it comes nearest at 3.19 eV, where ε is 1.4 + 7.4i across c and −1.1 + 5.5i along c."]}, "run_times": {"this_property": ["r²SCAN single point with independent-particle optics (10 atoms, 512 k-points, 122 bands, k·p interpolation between the k-points): 73 s on 4 vCPUs (Intel Xeon)."]}}